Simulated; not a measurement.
{"formula": "Hf3Zr3RhSb2", "space_group": "P-62m", "property": "relaxed structure and formation energy", "method": {"name": "r²SCAN", "program": "dft", "known_error": "On compounds other than oxides and halides in our tests, it missed measured formation enthalpies by 0.06 eV per atom and volumes by 1.6% on average. Its competing phases and elements may have used any of our builds. Put on one zero, their energies agreed within 0.13 meV per atom in nine of ten, but about one magnetic run in fifty ended in another state."}, "notes": ["A learned potential took the relaxation's first steps, and DFT finished it. No distortion of lower symmetry was looked for, except any that an order of spins or orbitals brings, so the crystal may be unstable against one.", "The values with spin–orbit coupling rest on a further run, with no atom moved. All the others leave it out.", "The hull is built from a list of measured and predicted phases of these elements, in the same method. Most of those were relaxed by a learned potential and then loosely by DFT, which in a few left the potential's cell as it was.", "In our tests the cohesive energies of 22 transition metals missed by 0.4 eV per atom on average, and a compound carries its elements' errors in proportion.", "The states at the Fermi level are averaged over about 0.1 eV.", "The formation energy is relative to hcp Hf, ω-Zr (lower in r²SCAN than its usual form), fcc Rh and rhombohedral Sb.", "Our list of phases has no other structure of this formula, so none was compared."], "structure": {"cell": {"a": 7.817, "c": 3.64}, "sites": [["Hf", "3f", 0.2459, 0, 0], ["Zr", "3g", 0.5947, 0, 0.5], ["Rh", "1b", 0, 0, 0.5], ["Sb", "2c", "1/3", "2/3", 0]], "relaxed_in": "r²SCAN", "before_relaxation": {"source": "a calculated one from the Open Quantum Materials Database", "space_group": "P-62m", "cell": {"a": 7.843, "c": 3.628}, "sites": [["Hf", "3f", 0.2471, 0, 0], ["Zr", "3g", 0.5954, 0, 0.5], ["Rh", "1b", 0, 0, 0.5], ["Sb", "2c", "1/3", "2/3", 0]]}}, "values": {"formation_energy_eV_per_atom": -0.721, "energy_above_hull_meV_per_atom": 0, "cohesive_energy_eV_per_atom": 5.91, "band_gap_eV": 0.0, "states_at_fermi_level_per_eV_per_atom": 0.62, "unenhanced_sommerfeld_coefficient_mJ_per_K2_per_mol_of_atoms": 1.45, "density_g_per_cm3": 9.96, "volume_Å3_per_atom": 21.4, "magnetic_order": "none", "formation_energy_with_spin_orbit_eV_per_atom": -0.723, "band_gap_with_spin_orbit_eV": 0.0, "states_at_fermi_level_with_spin_orbit_per_eV_per_atom": 0.62, "dimensions_of_bonding": 3, "is_polar": false, "nearest_neighbours_Å": {"Hf–Rh": 2.65, "Zr–Sb": 2.99}, "neighbours": {"Hf": "2 Rh at 2.65 Å (87° apart), 2 Sb at 3.01 Å, 6 Zr (2 at 3.28 and 4 at 3.31 Å) and 4 Hf (2 at 3.33 and 2 at 3.64 Å)", "Zr": "4 Sb at 2.99 Å, 1 Rh at 3.17 Å, 6 Hf (2 at 3.28 and 4 at 3.31 Å) and 2 Zr at 3.64 Å", "Rh": "6 Hf at 2.65 Å and 3 Zr at 3.17 Å", "Sb": "6 Zr at 2.99 Å and 3 Hf at 3.01 Å"}, "shortest_distances_of_other_pairs_Å": {"Rh–Rh": 3.64, "Sb–Sb": 3.64}, "lowest_mixture_of_other_formulas": [{"formula": "Zr2Sb", "space_group": "I4/mmm", "share_of_atoms": 0.5, "formation_energy_eV_per_atom": -0.745, "structure_is_from": "the Materials Project"}, {"formula": "Hf2Rh", "space_group": "Fd-3m", "share_of_atoms": 0.25, "formation_energy_eV_per_atom": -0.639, "structure_is_from": "the Materials Project"}, {"formula": "Hf6RhSb2", "space_group": "P-62m", "share_of_atoms": 0.25, "formation_energy_eV_per_atom": -0.623, "structure_is_by_analogy": true}], "energy_above_that_mixture_meV_per_atom": -34}, "notes_on_the_results": {"notes": ["The relaxed crystal is itself among the listed phases, one from OQMD.", "No lower state came from starting with parallel or opposed spins."]}, "run_times": {"relaxation_and_ground_state": ["The learned potential PET-MAD, first guess at the structure, which DFT may not use (9 atoms): 15 s on 4 vCPUs (Intel Xeon).", "r²SCAN single point, 9 runs: from 10 s (9 atoms, 250 k-points, light settings) to 67 s (18 atoms, 5×5×5 k-mesh, spin-polarised, light settings) on 4 vCPUs (AMD EPYC), summing to 4.8 min.", "r²SCAN single point, 3 runs (18 atoms, spin-polarised, light settings): from 23 s (5×5×5 k-mesh) to 39 s (180 k-points) on 16 vCPUs (AMD EPYC), summing to 97 s.", "r²SCAN relaxation (9 atoms, 250 k-points, 5 steps): 24 s on 4 vCPUs (AMD EPYC).", "r²SCAN relaxation (9 atoms, 686 k-points, 4 steps): 18 s on 16 vCPUs (AMD EPYC).", "r²SCAN single point with band energies (9 atoms, 275 k-points, bands at 132 k-points): 11 s on 16 vCPUs (AMD EPYC).", "r²SCAN single point with density of states (9 atoms, 128 k-points, 1,024-point k-mesh for the density of states): 21 s on 4 vCPUs (AMD EPYC).", "r²SCAN+SOC single point with density of states (9 atoms, 128 k-points, 1,024-point k-mesh for the density of states): 28 s on 16 vCPUs (AMD EPYC).", "Together these used 64 vCPU-minutes."]}}